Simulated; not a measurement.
{"formula": "SnP2S6", "space_group": "R3", "property": "Seebeck coefficient against doping and temperature", "of": {"carriers": "electrons"}, "method": {"name": "Boltzmann equation at a constant relaxation time, on r²SCAN's bands with spin–orbit coupling and without rVV10", "program": "The DFT code and BoltzTraP2 26.3.1", "known_error": "In our only tests with gaps over 1 eV in r²SCAN, on three oxides and TiCoSb, whose gaps reach 2.2 eV, it fell short of all 14 measured coefficients, typically by a third."}, "notes": ["BoltzTraP2 interpolated the bands from 315 k-points that symmetry leaves distinct, and misses further points near the edges by about 1 meV.", "Each mass is that of one parabolic band with as many electrons and the same conductivity or Seebeck coefficient.", "The values without an axis are for grains of all orientations side by side.", "While one sign of carrier conducts, the coefficient depends on how the relaxation time changes with energy, and not on its length. The second set of values has scattering in proportion to the density of states, which in doped crystals missed measurements by more, nearly always falling short, and sometimes had the wrong sign.", "The highest power factor is sought among the dopings of 10¹⁷ to 10²¹ per cm³ that give the coefficient the carriers' own sign, and leave the Fermi level within 0.5 eV of the gap.", "Doping only moves the Fermi level in the static crystal's bands, which is crude at 10²¹ per cm³. Phonon drag and polarons are left out, and whether the crystal can be so doped or so heated isn't calculated.", "The remaining notes are on the crystal's structure and ground state.", "The gap in r²SCAN+rVV10 is typically 20 to 30% too narrow, by our tests."], "caution": "Some of these results are doubtful; see the notes after them.", "values": {"net_doping_per_cm3": [1e+18, 1e+19, 1e+20, 1e+21], "seebeck_coefficient_microvolt_per_K": {"300 K": [-423, -238, -136, -76], "600 K": [-619, -424, -253, -114], "900 K": [-702, -505, -312, -135]}, "seebeck_coefficient_with_scattering_by_density_of_states_microvolt_per_K": {"300 K": [-349, -162, -13, 7], "600 K": [-481, -285, -104, 17], "900 K": [-568, -370, -178, -15]}, "seebeck_coefficient_by_axis_microvolt_per_K": {"a": {"300 K": [-424, -239, -142, -77], "600 K": [-623, -428, -257, -114], "900 K": [-703, -506, -314, -134]}, "c": {"300 K": [-420, -232, -109, -69], "600 K": [-596, -401, -230, -119], "900 K": [-694, -497, -307, -145]}}, "conductivity_over_relaxation_time_1e18_per_ohm_m_s": {"300 K": [0.052, 0.5, 3.7, 20], "600 K": [0.029, 0.28, 2.5, 17], "900 K": [0.018, 0.18, 1.7, 13]}, "conductivity_over_relaxation_time_by_axis_1e18_per_ohm_m_s": {"a": {"300 K": [0.063, 0.61, 4.5, 27], "600 K": [0.036, 0.36, 3.2, 22], "900 K": [0.023, 0.23, 2.2, 17]}, "c": {"300 K": [0.028, 0.27, 1.9, 7.1], "600 K": [0.014, 0.13, 1.1, 6.4], "900 K": [0.008, 0.08, 0.75, 5.3]}}, "undoped_seebeck_coefficient_microvolt_per_K": {"900 K": -106}, "undoped_seebeck_coefficient_with_scattering_by_density_of_states_microvolt_per_K": {"900 K": -737}, "undoped_seebeck_coefficient_by_axis_microvolt_per_K": {"a": {"900 K": -43}, "c": {"900 K": -654}}, "undoped_conductivity_over_relaxation_time_1e18_per_ohm_m_s": {"900 K": 0.00067}, "undoped_conductivity_over_relaxation_time_by_axis_1e18_per_ohm_m_s": {"a": {"900 K": 0.0009}, "c": {"900 K": 0.0002}}, "undoped_carriers_of_each_sign_per_cm3": {"900 K": 2.1e+16}, "fermi_level_above_the_conduction_band_bottom_eV": {"300 K": [-0.06, 0.01, 0.1, 0.21], "600 K": [-0.21, -0.09, 0.03, 0.19], "900 K": [-0.42, -0.24, -0.06, 0.15]}, "conductivity_mass_in_electron_masses": {"300 K": [0.55, 0.57, 0.77, 1.4], "600 K": [0.98, 1.0, 1.1, 1.7], "900 K": [1.6, 1.6, 1.6, 2.2]}, "seebeck_mass_in_electron_masses": {"300 K": [0.58, 0.61, 1.2, 2.6], "600 K": [1.3, 1.4, 1.6, 2.1], "900 K": [1.7, 1.7, 1.7, 1.8]}, "highest_power_factor_over_relaxation_time_1e10_W_per_m_K2_s": {"300 K": 14, "600 K": 24, "900 K": 26}, "doping_at_that_power_factor_per_cm3": {"300 K": 5e+20, "600 K": 6e+20, "900 K": 6e+20}, "seebeck_coefficient_at_that_power_factor_microvolt_per_K": {"300 K": -106, "600 K": -151, "900 K": -180}, "gap_of_these_bands_eV": 1.58}, "structure": {"cell": {"a": 6.017, "c": 19.484}, "sites": [["Sn", "3a", 0, 0, 0], ["P", "3a", 0, 0, 0.2757], ["P", "3a", 0, 0, 0.3896], ["S", "9b", 0.0122, 0.3393, 0.0845], ["S", "9b", 0.0132, 0.676, 0.9148]], "relaxed_in": "r²SCAN+rVV10", "starting_structure": "a calculated one from the Materials Project"}, "ground_state": {"method": "r²SCAN+rVV10", "program": "dft", "energy_above_hull_meV_per_atom": 0, "magnetic_order": "none"}, "notes_on_the_results": {"notes": ["The bands have a gap of 1.58 eV, against a gap of 1.58 eV without spin–orbit coupling.", "Within 0.3 eV of their bottom, the conduction bands have minima at Γ (one valley) and at a point near k = (0.64, −0.35, 0.03) (2 valleys, 0.15 eV higher). Here k is in the reciprocal axes of the conventional cell. Valleys with a barrier of under 15 meV between them count as one.", "The undoped values hang on the gap, and the coefficient above all on the assumption that electrons and holes have the same relaxation time. At 900 K they hold only for a perfect crystal, since a real one's defects can outnumber so few carriers. At 900 K the coefficient can be tens of μV/K off, since the sums count no state over 18 kT from the Fermi level. At 300 and 600 K the gap is too wide for the sums to give them."]}, "run_times": {"this_property": ["r²SCAN single point, 2 runs (9 atoms): 7 s (4×4×4 k-mesh) and 12 s (200 k-points) on 4 vCPUs (AMD EPYC).", "r²SCAN single point with band energies, 3 runs (9 atoms, 4×4×4 k-mesh): from 12 s (bands at 47 k-points) to 16 s (bands at 64 k-points) on 4 vCPUs (AMD EPYC), summing to 42 s.", "r²SCAN+SOC single point with band energies, 3 runs (9 atoms, 4×4×4 k-mesh): from 8 s (bands at 36 k-points) to 24 s (bands at 149 k-points) on 16 vCPUs (AMD EPYC), summing to 49 s.", "BoltzTraP2, band interpolation and Boltzmann transport (9 atoms, 12 bands, 315 irreducible k-points): 10 s on 4 vCPUs (AMD EPYC).", "BoltzTraP2, band interpolation and search for valleys (9 atoms, 12 bands, 315 irreducible k-points): 4 s on 4 vCPUs (Intel Xeon).", "Together these used 18 vCPU-minutes."]}}